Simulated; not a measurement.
{"formula": "TlVSbCl6", "space_group": "P312", "property": "band gap", "method": {"name": "HSE06, without phonons or spin–orbit coupling, but for the values that name the coupling", "program": "dft", "known_error": "In our tests on 44 magnetic insulators of 3d metals, HSE06 missed the measured gap, mostly an edge of absorption, by 0.7 eV on average, and was usually too wide."}, "notes": ["Whether the gap is direct is judged in the zone of the magnetic cell, which is twice as large as the crystal's primitive cell and folds its bands.", "Excitations within a partly filled d shell can absorb light far below this gap.", "That is with the moments along c, and is only an estimate, since a magnet's band edges may be other states in the two methods.", "The remaining notes are on the crystal's structure and ground state.", "r²SCAN+U+rVV10 can choose the wrong magnetic order, or give one to a crystal that really has none."], "values": {"band_gap_eV": 3.0, "gap_type": "indirect", "least_direct_gap_eV": 3.06, "band_gap_with_spin_orbit_eV": 2.74, "sizes_of_the_largest_moments_within_atomic_spheres_μB": {"V": 2.5}}, "structure": {"cell": {"a": 6.697, "c": 6.824}, "sites": [["Tl", "1a", 0, 0, 0], ["V", "1d", "1/3", "2/3", 0.5], ["Sb", "1f", "2/3", "1/3", 0.5], ["Cl", "6l", 0.0183, 0.3784, 0.7155]], "relaxed_in": "r²SCAN+U+rVV10 (U = 1 eV on V)", "starting_structure": "a calculated one from the Alexandria database"}, "ground_state": {"method": "r²SCAN+U+rVV10", "program": "dft", "energy_above_hull_meV_per_atom": 54, "band_gap_eV": 2.33, "band_gap_with_spin_orbit_eV": 2.07, "magnetic_order": "antiferromagnetic"}, "notes_on_the_results": {"notes": ["The gap with spin–orbit coupling is HSE06's, less the 0.26 eV that the coupling takes from the gap in r²SCAN+U+rVV10 on this structure."]}, "run_times": {"this_property": ["HSE06 single point with band energies (18 atoms, 18 k-points, bands at 7 k-points, spin-polarised): 2.5 min on 16 vCPUs (Intel Xeon)."]}}